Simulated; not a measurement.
{"formula": "CuHg(SeO3)2", "space_group": "P2_1/c", "property": "relaxed structure and ground state", "method": {"name": "r²SCAN+D4", "program": "dft", "in_general": "The crystal is relaxed with density functional theory in a plane-wave PAW code, using r²SCAN+D4, with spin. That is r²SCAN, a meta-GGA functional, with the D4 correction for dispersion forces. DFT starts from a learned potential's guess (PET-MAD or PET-OMat) where that lies near the starting structure, and from the starting structure too where the guess goes far. A few collinear magnetic orders are tried wherever a moment survives, and the relaxation keeps the starting symmetry unless such an order lowers it. All this is at 0 K, for perfectly ordered crystals, without zero-point energy, spin–orbit coupling or a Hubbard U. D4 adds an attraction between pairs of atoms, whose strength goes by their elements, their numbers of neighbours and their estimated charges, and a term for triples. For many elements the pairs' strength can change abruptly with the number of neighbours, which put steps of up to 40 meV per atom in the energies of their measured crystals as we scaled the cells. Such steps turned up with Be, Na, Mg, K, Ca, Cr, Mn, Fe, Co, Ni, Rb, Sr, Tc, Ru, Pd, In, Sn, Cs, Ba, Eu, Re, Os, Tl and Pb, though seldom with some of them. Smaller ones, of up to about 7 meV per atom, also turned up with some of the other elements, most often Mo and W.", "caveats": ["r²SCAN binds monovalent Cu in oxides too weakly against divalent Cu and the metal, by about 0.1 eV for each Cu atom in our test against measurement. So it makes Cu₂O unstable against CuO and Cu, though the real one is stable."]}, "notes": ["r²SCAN binds monovalent Cu in oxides too weakly against divalent Cu and the metal, by about 0.1 eV for each Cu atom in our test against measurement. So it makes Cu₂O unstable against CuO and Cu, though the real one is stable."], "values": {"volume_Å3_per_atom": 14.48, "density_g_per_cm3": 5.94, "formation_energy_eV_per_atom": -0.774, "band_gap_eV": 1.72, "least_direct_gap_eV": 1.72, "magnetic_order": "antiferromagnetic", "net_spin_moment_μB_per_formula_unit": 0.0, "largest_atomic_spin_moment_μB": 0.68}, "structure": {"cell": {"a": 7.544, "b": 10.352, "c": 7.44, "beta": 94.5}, "sites": [["Cu", "4e", 0.1832, 0.0839, 0.4793], ["Hg", "4e", 0.2406, 0.0593, 0.011], ["Se", "4e", 0.0702, 0.7201, 0.7461], ["Se", "4e", 0.448, 0.6072, 0.1873], ["O", "4e", 0.0403, 0.6204, 0.923], ["O", "4e", 0.049, 0.614, 0.5684], ["O", "4e", 0.1348, 0.2083, 0.2829], ["O", "4e", 0.2881, 0.0104, 0.7045], ["O", "4e", 0.3683, 0.0133, 0.3421], ["O", "4e", 0.4905, 0.6397, 0.4108]], "relaxed_in": "r²SCAN+D4", "starting_structure": "a measured one from the Crystallography Open Database", "before_relaxation": {"space_group": "P2_1/c", "cell": {"a": 7.583, "b": 10.367, "c": 7.413, "beta": 95.01}, "sites": [["Cu", "4e", 0.1831, 0.082, 0.4806], ["Hg", "4e", 0.2398, 0.055, 0.0091], ["Se", "4e", 0.0682, 0.7185, 0.7444], ["Se", "4e", 0.4515, 0.6086, 0.1905], ["O", "4e", 0.0391, 0.6163, 0.9184], ["O", "4e", 0.0493, 0.6152, 0.5646], ["O", "4e", 0.1355, 0.2121, 0.2869], ["O", "4e", 0.293, 0.0078, 0.7077], ["O", "4e", 0.3685, 0.0153, 0.3411], ["O", "4e", 0.4971, 0.6423, 0.4134]]}}, "measured": ["Measured at an unlisted temperature: a = 7.583 Å, b = 10.367 Å, c = 7.413 Å and β = 95.01° (Cao et al., Dalton Transactions, 2015; COD 7035128). The relaxed volume is 0.2% smaller. In the measured cell, the relaxed fractional coordinates put every atom within 0.06 Å of its measured place."], "notes_on_the_results": {"notes": ["Relaxed CuHg(SeO₃)₂: space group P2_1/c, 40 atoms in the primitive cell, 14.48 Å³ per atom, 5.94 g/cm³", "Neighbours: Cu has 5 O (4 at 1.93 to 1.96 and 1 at 2.40 Å). Hg has 6 O at 2.23 to 2.71 Å [2 more O at 2.93 to 3.02 Å]. Se1 and Se2 have 3 O at 1.70 to 1.73 Å [SeO₃ trigonal pyramid]. O1 has 1 Se at 1.70 Å and 2 Cu at 1.93 and 2.40 Å. O2 has 1 Se at 1.72 Å and 2 Hg at 2.29 and 2.36 Å. O3 and O5 have 1 Se at 1.71 to 1.72 Å, 1 Cu at 1.94 to 1.96 Å (Se–O–Cu 118 to 119°) and 1 Hg at 2.62 to 2.71 Å. O4 has 1 Se at 1.73 Å, 1 Cu at 1.95 Å (Se–O–Cu 117°) and 1 Hg at 2.39 Å. O6 has 1 Se at 1.70 Å and 1 Hg at 2.23 Å (Se–O–Hg 106°). The shortest Cu–Cu distance is 3.30 Å, Cu–Hg 3.55 Å and Hg–Hg 3.82 Å.", "Formation energy: −0.774 eV per atom, from fcc Cu (space group Fm-3m), solid Hg (space group R-3m), trigonal Se (space group P3_121) and O₂ molecules.", "Magnetism: antiferromagnetic, with no net moment. Spins are parallel out to 3.30 Å, and opposed in 1/3 of the Cu–Cu pairs at 5.07 Å and in none at 6.68 Å. The spins form (100) layers 2.8 to 4.8 Å apart, two up and two down. The moments within atomic spheres, whose radii are about 0.4 of each atom's shortest bond and so grow with it, are Cu ±0.68, O1 ±0.07, O3 ±0.07, O4 ±0.05, O5 ±0.07 μB.", "This is the lowest state found from 14 collinear starts. On the structure relaxed from parallel spins, rougher runs with fewer k-points give the states these energies in meV per Cu, by the share of Cu–Cu pairs that are opposed: this order (none at 3.30 Å and 1/3 at 5.07 Å), −1.8; all at 3.30 Å and 1/3 at 5.07 Å, −0.5; parallel, 0; none at 3.30 Å and 2/3 at 5.07 Å, +0.1. With the full k-points, and relaxed only where that promised a gain, this state lies 1.8 meV per Cu below parallel spins. Relaxing this order promised next to no gain, so its structure is the one to which the parallel start relaxed. The list leaves out further states, from +0.5 up.", "Band gap (r²SCAN+D4): 1.72 eV, direct. That is in the zone of the magnetic cell, which is twice as large as the crystal's primitive cell and folds its bands."]}, "run_times": {"this_calculation": ["The learned potential PET-MAD, first guess at the structure, which DFT may not use (40 atoms): 31 s on 4 vCPUs (AMD EPYC).", "r²SCAN+D4 single point, 18 runs (spin-polarised): from 12 s (40 atoms, 12 k-points, light settings) to 2.7 min (40 atoms, 72 k-points) on 16 vCPUs, summing to 10 min.", "r²SCAN+D4 single point (40 atoms, 12 k-points, light settings): 15 s on 4 vCPUs (AMD EPYC).", "r²SCAN+D4 relaxation (40 atoms, 16 k-points, spin-polarised, 6 steps): 26 s on 16 vCPUs (AMD EPYC).", "r²SCAN+D4 single point with band energies, 2 runs (80 atoms, 36 k-points, spin-polarised): 86 s (bands at 20 k-points) and 3.2 min (bands at 34 k-points) on 16 vCPUs.", "Together these used 4.1 vCPU-hours."]}}